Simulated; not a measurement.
{"formula": "LaAgO2", "space_group": "P6_3/mmc", "property": "electric field gradients and quadrupole couplings", "method": {"name": "r²SCAN", "program": "dft", "known_error": "In our tests on 74 crystals, 83 quadrupole couplings of various elements lay typically 10% from the measured ones, and within 25% four times in five, though small ones can be far off."}, "notes": ["The gradients are for atoms at rest. Vzz is the tensor's principal value of largest size. A coupling is the size of eQVzz/h, for the isotope's tabulated quadrupole moment Q (Stone, IAEA, INDC(NDS)-0833, 2021).", "The remaining notes are on the crystal's structure and ground state.", "r²SCAN puts Cu's and Ag's filled d levels too high, so such a compound's gap is typically 0.8 to 1.5 eV too narrow, and can close."], "structure": {"cell": {"a": 3.82, "c": 12.306}, "sites": [["Ag", "2c", "1/3", "2/3", 0.25], ["La", "2a", 0, 0, 0], ["O", "4f", "1/3", "2/3", 0.0843]], "relaxed_in": "r²SCAN", "starting_structure": "a calculated one from the Materials Project"}, "values": {"sites": {"Ag": {"Vzz_1e21_V_per_m2": -22.0, "asymmetry": 0.0}, "La": {"Vzz_1e21_V_per_m2": 24.8, "asymmetry": 0.0, "Vzz_axis": "along c", "isotope": "139La", "quadrupole_coupling_size_MHz": 123, "highest_NQR_line_MHz": 26.4}, "O": {"Vzz_1e21_V_per_m2": 7.11, "asymmetry": 0.0, "isotope": "17O", "quadrupole_coupling_size_MHz": 4.4, "highest_NQR_line_MHz": 1.32}}}, "ground_state": {"method": "r²SCAN", "program": "dft", "energy_above_hull_meV_per_atom": 23, "magnetic_order": "none"}, "run_times": {"this_property": ["r²SCAN single point with electric field gradients (8 atoms, 300 k-points): 7 s on 4 vCPUs (AMD EPYC)."]}}